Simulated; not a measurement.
{"formula": "NaBaPdF6", "space_group": "C2", "property": "refractive index and optical absorption", "method": {"name": "r²SCAN by independent particles, moved to HSE06's gap, without excitons, local fields, phonons or spin–orbit coupling", "program": "dft", "known_error": "We have no test on magnets, and in our tests on 54 other crystals with direct gaps over 1.2 eV, it missed the refractive index measured below the gap by 3% on average."}, "notes": ["The onsets share the error of HSE06's gap. In our one test on a magnet of a 4d or 5d metal HSE06's gap was about 2 eV wider than the measured one, and in 44 magnetic insulators of 3d metals it missed by 0.7 eV on average.", "Coordinates of k are in the reciprocal axes of the conventional cell.", "The remaining notes are on the crystal's structure and ground state.", "r²SCAN can choose the wrong magnetic order, or give one to a crystal that really has none."], "caution": "Some of these results are doubtful; see the notes after them.", "structure": {"cell": {"a": 5.781, "b": 9.477, "c": 5.571, "beta": 91.39}, "sites": [["Na", "2a", 0, 0, 0], ["Ba", "2b", 0, 0.3255, 0.5], ["Pd", "2a", 0, 0.6578, 0], ["F", "4c", 0.1453, 0.8067, 0.1966], ["F", "4c", 0.1595, 0.5135, 0.1958], ["F", "4c", 0.2049, 0.1458, 0.2369]], "relaxed_in": "r²SCAN", "starting_structure": "a calculated one from the Alexandria database"}, "values": {"refractive_index_at_long_wavelengths": 1.54, "electronic_permittivity": 2.38, "refractive_index_at_589_nm": 1.57, "refractive_index_at_589_nm_by_polarisation": {"at 31° from a": 1.55, "at 32° from c": 1.57, "along b": 1.58}, "birefringence_at_long_wavelengths": 0.029, "birefringence_at_589_nm": 0.028, "abbe_number": 25, "onset_of_direct_absorption_at_1_per_μm_eV": 2.94, "onset_above_band_gap_eV": 0.03, "onset_of_direct_absorption_at_10_per_μm_eV": 6.0, "direct_absorption_at_589_nm_per_μm": 0, "efficiency_of_an_ideal_solar_cell_0.5_μm_thick_by_direct_absorption_percent": 2.1}, "ground_state": {"method": "r²SCAN", "program": "dft", "energy_above_hull_meV_per_atom": 44, "magnetic_order": "ferromagnetic", "kind_of_order_is_decided_in_this_method": false}, "notes_on_the_results": {"notes": ["Every transition is moved up by 1.76 eV, which makes the least direct gap 2.94 eV, as in HSE06. The band gap in HSE06 is 2.91 eV, and without phonons nothing is absorbed between the two.", "The transition across r²SCAN's least direct gap, at the zone-boundary point k = (0, 1, 0.5), is forbidden or nearly so: its Kane energy 2|p|²/m is under 0.01 eV. No transition at that point up to 3.0 eV higher has a mean Kane energy of 1 eV.", "The polarisations' onsets lie close together: their spread, from where one reaches 1 per μm to where all do, is 0.02 eV.", "Up to 10 eV, the mean ε₂, smoothed by 0.1 eV, has peaks of 0.14 at 4.7 eV, 3.5 at 6.2 eV, 4.2 at 7.5 eV and 3.9 at 8.0 eV.", "Sunlight (AM1.5G) offers 2.4 mA/cm² above the band gap of 2.91 eV, of which a film 500 nm thick on a mirror, with no reflection at its front, absorbs 0.9. With only the radiative loss of a perfect absorber with that gap, a film's efficiency would be 2.1%. That is as uncertain as the absorption near the edge.", "The shift exceeds the gap that it corrects, so the strength of the absorption near the edge is uncertain. Where that absorption is strong, the index is uncertain too, even at long wavelengths. In a magnet one shift for all transitions is crude, and those within an ion's own shell, which colour many such crystals, are missing.", "The remaining notes are on the crystal's structure and ground state.", "The magnetic order is undecided, since the lowest states are too close to rank with confidence.", "The gap depends on the order: in r²SCAN and on the same k-points, another state, with opposed spins and no net moment, has a gap that is 0.08 eV wider.", "Without a U, the gap in r²SCAN of a compound with moments on an open d shell can be several times too narrow."]}, "run_times": {"this_property": ["HSE06 single point with band energies (9 atoms, 45 k-points, bands at 8 k-points, spin-polarised): 16 s on 16 vCPUs (AMD EPYC).", "r²SCAN single point with independent-particle optics (9 atoms, 240 k-points, 120-point k-mesh for the optics, 82 bands, k·p interpolation between the k-points, spin-polarised): 71 s on 16 vCPUs (Intel Xeon).", "r²SCAN single point with independent-particle optics (9 atoms, 240 k-points, 1 k-point for the optics, 23 empty bands, spin-polarised): 15 s on 16 vCPUs (AMD EPYC).", "Together these used 27 vCPU-minutes."]}}